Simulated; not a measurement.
{"formula": "Mg2CdO3", "space_group": "P-3m1", "property": "Seebeck coefficient against doping and temperature", "of": {"carriers": "electrons"}, "method": {"name": "Boltzmann equation at a constant relaxation time, on HSE06's bands with spin–orbit coupling, as our own script fitted them to its levels and r²SCAN's", "program": "The DFT code and BoltzTraP2 26.3.1", "known_error": "In our only tests with gaps over 1 eV in r²SCAN, on three oxides and TiCoSb, whose gaps reach 2.2 eV, it fell short of all 14 measured coefficients, typically by a third."}, "notes": ["BoltzTraP2 interpolated the bands from 451 k-points that symmetry leaves distinct, and misses further points near the edges by about 2 meV.", "Each mass is that of one parabolic band with as many electrons and the same conductivity or Seebeck coefficient.", "The values without an axis are for grains of all orientations side by side.", "While one sign of carrier conducts, the coefficient depends on how the relaxation time changes with energy, and not on its length. The second set of values has scattering in proportion to the density of states, which in doped crystals missed measurements by more, nearly always falling short, and sometimes had the wrong sign.", "The highest power factor is sought among the dopings of 10¹⁷ to 10²¹ per cm³ that give the coefficient the carriers' own sign, and leave the Fermi level within 0.5 eV of the gap.", "Doping only moves the Fermi level in the static crystal's bands, which is crude at 10²¹ per cm³. Phonon drag and polarons are left out, and whether the crystal can be so doped or so heated isn't calculated.", "The remaining notes are on the crystal's structure and ground state.", "The gap in r²SCAN is typically 20 to 30% too narrow, by our tests."], "caution": "Some of these results are doubtful; see the notes after them.", "structure": {"cell": {"a": 3.08, "c": 7.702}, "sites": [["Mg", "2d", "1/3", "2/3", 0.344], ["Cd", "1a", 0, 0, 0], ["O", "1b", 0, 0, 0.5], ["O", "2d", "1/3", "2/3", 0.8055]], "relaxed_in": "r²SCAN", "starting_structure": "a calculated one from the Open Quantum Materials Database"}, "values": {"net_doping_per_cm3": [1e+18, 1e+19, 1e+20, 1e+21], "seebeck_coefficient_microvolt_per_K": {"300 K": [-350, -166, -47, null], "600 K": [-441, -248, -90, null], "900 K": [-495, -299, -126, null]}, "seebeck_coefficient_with_scattering_by_density_of_states_microvolt_per_K": {"300 K": [-300, -125, -26, null], "600 K": [-389, -199, -54, null], "900 K": [-441, -247, -81, null]}, "seebeck_coefficient_by_axis_microvolt_per_K": {"a": {"300 K": [-350, -166, -47, null], "600 K": [-441, -248, -91, null], "900 K": [-496, -300, -128, null]}, "c": {"300 K": [-350, -166, -46, null], "600 K": [-440, -247, -89, null], "900 K": [-493, -297, -123, null]}}, "conductivity_over_relaxation_time_1e18_per_ohm_m_s": {"300 K": [0.084, 0.83, 7.5, null], "600 K": [0.08, 0.79, 7.3, null], "900 K": [0.077, 0.76, 7.1, null]}, "conductivity_over_relaxation_time_by_axis_1e18_per_ohm_m_s": {"a": {"300 K": [0.081, 0.8, 7.3, null], "600 K": [0.078, 0.77, 7.1, null], "900 K": [0.074, 0.74, 6.9, null]}, "c": {"300 K": [0.09, 0.88, 7.9, null], "600 K": [0.085, 0.85, 7.7, null], "900 K": [0.081, 0.8, 7.4, null]}}, "fermi_level_above_the_conduction_band_bottom_eV": {"300 K": [-0.04, 0.04, 0.22, null], "600 K": [-0.13, 0.0, 0.21, null], "900 K": [-0.25, -0.06, 0.19, null]}, "conductivity_mass_in_electron_masses": {"300 K": [0.34, 0.34, 0.38, null], "600 K": [0.35, 0.35, 0.39, null], "900 K": [0.37, 0.37, 0.4, null]}, "seebeck_mass_in_electron_masses": {"300 K": [0.33, 0.33, 0.34, null], "600 K": [0.33, 0.33, 0.34, null], "900 K": [0.34, 0.34, 0.35, null]}, "highest_power_factor_over_relaxation_time_1e10_W_per_m_K2_s": {"300 K": 2.3, "600 K": 6.4, "900 K": 11}, "doping_at_that_power_factor_per_cm3": {"300 K": 2e+19, "600 K": 5e+19, "900 K": 8e+19}, "seebeck_coefficient_at_that_power_factor_microvolt_per_K": {"300 K": -129, "600 K": -134, "900 K": -139}, "gap_of_these_bands_eV": 3.64}, "ground_state": {"method": "r²SCAN", "program": "dft", "energy_above_hull_meV_per_atom": 53, "magnetic_order": "none"}, "notes_on_the_results": {"notes": ["The bands are r²SCAN's, corrected by a fit to HSE06's own levels at 62 k-points. Near the edges the fit misses a point that is left out of it by about 2 meV, on average.", "The bands have a gap of 3.64 eV, against a gap of 2.73 eV in r²SCAN with spin–orbit coupling.", "Within 0.3 eV of their bottom, the conduction bands have minima at Γ (one valley).", "A null Seebeck coefficient at one doping is where the Fermi level would lie over 0.5 eV beyond the gap, which wasn't calculated."]}, "run_times": {"this_property": ["r²SCAN+SOC single point with band energies, 4 runs (6 atoms, 144 k-points): from 6 s (bands at 11 k-points) to 16 s (bands at 69 k-points) on 4 vCPUs (AMD EPYC), summing to 41 s.", "r²SCAN+SOC single point with band energies, 3 runs (6 atoms, 144 k-points): from 7 s (bands at 127 k-points) to 8 s (bands at 126 k-points) on 16 vCPUs (AMD EPYC), summing to 22 s.", "Gaussian-process model of a hybrid's correction to the bands, 3 runs: 2 s each on 4 vCPUs (AMD EPYC), summing to 6 s.", "HSE06+SOC single point with band energies, 2 runs (6 atoms, 72 k-points, light settings): 31 s (bands at 28 k-points) and 35 s (bands at 20 k-points) on 16 vCPUs (AMD EPYC).", "BoltzTraP2, band interpolation and Boltzmann transport (6 atoms, 8 bands, 451 irreducible k-points): 9 s on 4 vCPUs (AMD EPYC).", "BoltzTraP2, band interpolation and search for valleys (6 atoms, 8 bands, 451 irreducible k-points): 6 s on 4 vCPUs (AMD EPYC).", "Together these used 28 vCPU-minutes."]}}